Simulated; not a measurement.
{"formula": "Na3MoH8", "space_group": "I-42m", "property": "electric field gradients and quadrupole couplings", "method": {"name": "r²SCAN", "program": "dft", "known_error": "In our tests on 74 crystals, none a known magnet or with a U, 83 quadrupole couplings lay typically 10% from the measured ones, but small ones can be far off, and in four salts with nearly degenerate d orbitals Fe's Mössbauer splittings were mostly 1.6 to 3 times too large."}, "notes": ["The gradients are for atoms at rest. Vzz is the tensor's principal value of largest size. A coupling is the size of eQVzz/h, for the isotope's tabulated quadrupole moment Q (Stone, IAEA, INDC(NDS)-0833, 2021). A site's number counts its element's sites in the structure's order.", "The gradients are those of the magnetic state, whose order, uneven filling of the orbitals or slight distortion can give a site a gradient or an asymmetry that the structure's symmetry forbids. Where it makes a site's atoms differ, the largest is given. An NQR line leaves out the hyperfine field of that order, which would split it.", "Our tests had no ²H.", "The remaining notes are on the crystal's structure and ground state.", "r²SCAN can choose the wrong magnetic order, or give one to a crystal that really has none."], "caution": "The crystal's structure or ground state is in some doubt; see the notes after the results.", "structure": {"cell": {"a": 5.554, "c": 8.073}, "sites": [["Na", "2a", 0, 0, 0], ["Na", "4d", 0, 0.5, 0.25], ["Mo", "2b", 0, 0, 0.5], ["H", "8i", 0.122, 0.122, 0.3201], ["H", "8i", 0.2197, 0.2197, 0.5589]], "relaxed_in": "r²SCAN", "starting_structure": "a calculated one from the Alexandria database"}, "values": {"sites": {"Na1": {"Vzz_1e21_V_per_m2": 0.89, "asymmetry": 0.0, "Vzz_axis": "along c", "isotope": "23Na", "quadrupole_coupling_size_MHz": 2.23, "highest_NQR_line_MHz": 1.12}, "Na2": {"Vzz_1e21_V_per_m2": 0.52, "asymmetry": 0.0, "Vzz_axis": "along c", "isotope": "23Na", "quadrupole_coupling_size_MHz": 1.31, "highest_NQR_line_MHz": 0.657}, "Mo": {"Vzz_1e21_V_per_m2": -6.07, "asymmetry": 0.0, "isotope": "95Mo", "quadrupole_coupling_size_MHz": 3.23, "highest_NQR_line_MHz": 0.969}, "H1": {"Vzz_1e21_V_per_m2": 0.95, "asymmetry": 0.26, "isotope": "2H", "quadrupole_coupling_size_MHz": 0.066, "highest_NQR_line_MHz": 0.054}, "H2": {"Vzz_1e21_V_per_m2": 0.93, "asymmetry": 0.04, "isotope": "2H", "quadrupole_coupling_size_MHz": 0.065, "highest_NQR_line_MHz": 0.049}}}, "ground_state": {"method": "r²SCAN", "program": "dft", "energy_above_hull_meV_per_atom": 0, "magnetic_order": "antiferromagnetic"}, "notes_on_the_results": {"notes": ["The remaining notes are on the crystal's structure and ground state.", "Without a U, the gap in r²SCAN of a compound with moments on an open d shell can be several times too narrow."]}, "run_times": {"this_property": ["r²SCAN single point with electric field gradients (24 atoms, 216 k-points, spin-polarised): 48 s on 16 vCPUs (Intel Xeon)."]}}